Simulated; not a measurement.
{"formula": "Mg3Te2Se", "space_group": "Cc", "property": "point defect", "of": {"defect": "F on Se's site"}, "method": {"name": "r²SCAN+rVV10 supercell at one k-point, searched from several starting structures in PBEsol, corrected for its size, and set against HSE06's band edges", "program": "VASP 6.6.1, with our DFT code for the band edges and the permittivity, and pydefect 0.10.1 for the correction"}, "notes": ["Charges from +1 to −1 were calculated, in a supercell of 48 atoms whose images lie 11.7 Å apart. There, at one mean-value k-point, away from Γ, VASP relaxed twelve defect structures with PBEsol, and then, with r²SCAN+rVV10, the best at each charge that the defect held. A relaxation stops, often at its first step in the second functional, once it is predicted to gain under 4 meV more in the first or 8 meV in the second, and that gain is counted. One that runs out of steps may have up to 50 meV left. The size correction (after Kumagai and Oba) uses a static permittivity of 7.1.", "The remaining notes are on the crystal's structure and ground state.", "The gap in r²SCAN+rVV10 is typically 20 to 30% too narrow, by our tests.", "With spin–orbit coupling a gap in r²SCAN+rVV10 is usually too narrow, so it needn't be nearer the real one than the gap without."], "caution": "Some of these results are doubtful; see the notes after them.", "values": {"host_band_gap_eV": 3.2, "stable_charges": [1, 0, -1], "transition_levels": [{"charges": "+1/0", "above_valence_band_eV": 2.32, "below_conduction_band_eV": 0.88}, {"charges": "0/-1", "above_valence_band_eV": 2.54, "below_conduction_band_eV": 0.67}], "formation_energy_with_fermi_level_at_valence_band_top_eV": {"+1": -0.25, "0": 2.07, "-1": 4.61}, "formation_energy_with_fermi_level_in_mid_gap_eV": 1.35, "growth_for_these_energies": {"favours_the_defect": "most", "chemical_potentials_from_elements_at_0_K_eV": {"F": -5.81, "Se": -2.95}, "in_equilibrium_with": ["the phases into which the crystal would decompose, in its place", "elemental Mg", "solid MgSe from the Materials Project", "solid MgF₂ from the Materials Project"]}, "unpaired_electrons": {"+1": 0, "0": 1, "-1": 0}, "capture_of_a_carrier": {"charge_before": 0, "captures": "hole", "zero_phonon_line_eV": 2.32, "relaxation_energy_eV": 1.14, "mean_phonon_energy_meV": 22, "huang_rhys_factor": 52.4, "classical_barrier_to_nonradiative_capture_eV": 0.31, "emission_peak_if_radiative_eV": 1.18, "emission_width_at_300_K_eV": 0.59}}, "structure": {"cell": {"a": 7.672, "b": 13.301, "c": 7.658, "beta": 109.33}, "sites": [["Mg", "4a", 0, 0.0735, 0], ["Mg", "4a", 0.0055, 0.239, 0.5225], ["Mg", "4a", 0.0302, 0.416, 0.023], ["Te", "4a", 0.3851, 0.0843, 0.1393], ["Te", "4a", 0.3874, 0.254, 0.6392], ["Se", "4a", 0.3868, 0.4202, 0.1406]], "relaxed_in": "r²SCAN+rVV10", "starting_structure": "a calculated one from the Alexandria database"}, "ground_state": {"method": "r²SCAN+rVV10", "program": "our DFT code", "energy_above_hull_meV_per_atom": 18, "magnetic_order": "none"}, "notes_on_the_results": {"notes": ["Aligned by the mean electrostatic potential, HSE06's valence-band top lies 0.29 eV below r²SCAN+rVV10's, and its conduction-band bottom 0.01 eV below r²SCAN+rVV10's, whose gap is 2.93 eV with the supercell's settings. These values leave out spin–orbit coupling, which narrows the ground state's gap by 0.19 eV. Unless it is said below, a deep level stays put while those edges move, so its depth changes by that edge's shift.", "At a charge of +1, it has 2 Mg at 1.93 Å, where Se had 4 Mg at 2.59 Å (of which 2 Mg are now 3.76 to 4.10 Å away), and lies 0.9 Å off the site, and 2 Mg atoms have moved 0.7 to 0.8 Å away from the defect's site. At a charge of 0, with one unpaired electron and 65% of the atoms' spin on two Mg, one F and two Te, it has 2 Mg at 1.93 Å, where Se had 4 Mg at 2.59 Å (of which 2 Mg are now 3.12 to 3.44 Å away), and lies 1.1 Å off the site. At a charge of −1, it has 2 Mg at 1.89 Å, where Se had 4 Mg at 2.59 Å (of which 2 Mg are now 3.27 to 3.46 Å away), and lies 1.5 Å off the site.", "These energies put the crystal 18 meV per atom above its competing phases of other formulas, which is within the functional's error, so it is taken as level with them, which narrows the chemical potentials' range or fixes them.", "At a charge of 0 the defect can capture a hole from the valence-band top, which frees 2.32 eV. The atoms then move, by 8.7 amu^½ Å in mass-weighted distance, and give 1.14 eV to phonons, so the emission peaks at 1.18 eV. Of that relaxation, 0.12 eV is the correction for the cell's size, mostly for the ions' polarisation beyond it. The motion and its forces are only those within the cell. By the forces that set off that motion, the phonons' mean energy is 22 meV, and so the Huang–Rhys factor is 52. That makes the band 0.37 eV wide at half its height in the cold, and 0.59 eV at 300 K. The two states' parabolas cross 0.31 eV up, which is the classical barrier to capture without light. Any error in HSE06's gap passes into these energies. Stiff modes rule the phonons' mean energy, so the Huang–Rhys factor is a lower bound. In our tests in GaN, this method's emission peaks were 0.15 to 0.9 eV too low.", "F₂ is taken as no richer than at 1000 K and 1 bar, and all else is at 0 K. With the Fermi level less than 0.25 eV above the valence-band top its energy is below zero, so it would form until it had pushed the Fermi level back.", "The charge 0 is stable by only 0.11 eV, which is within this method's error, so it may not be stable at all. Only the nearest neighbours are listed, so longer bonds may be left out. HSE06 often makes so wide a gap too narrow, by a few tenths of an eV or, in the widest, by over 2 eV, so levels may lie further from one edge or both than is given, and one just inside the true gap may be missed. The edges' error also passes into the formation energies of charged states, and of those with a shallow or localised carrier."], "on_the_method": {"known_error": "Twenty donors' levels were 0.15 eV from measured ones on average, but the seven deeper than 0.1 eV were 0.4 off and the worst 1.4; formation energies were 0.5 eV off for Schottky and Frenkel pairs, nearly all in halides, and a like calculation of neutral oxygen vacancies was 0.8 eV off."}}, "run_times": {"this_property": ["Our DFT code, r²SCAN single point, 2 runs (12 atoms): 9 s (3×3×3 k-mesh) and 24 s (5×5×5 k-mesh) on 4 vCPUs (AMD EPYC).", "Our DFT code, r²SCAN single point with band energies (12 atoms, 3×3×3 k-mesh, bands at 72 k-points): 13 s on 16 vCPUs (AMD EPYC).", "Our DFT code, r²SCAN single point with band energies (12 atoms, 3×3×3 k-mesh, bands at 13 k-points): 17 s on 4 vCPUs (AMD EPYC).", "Our DFT code, HSE06 single point with band energies (12 atoms, 20 k-points, bands at 2 k-points): 1.7 min on 16 vCPUs (AMD EPYC).", "Our DFT code, r²SCAN single point with band energies (12 atoms, 4×4×4 k-mesh, bands at 4 k-points): 24 s on 4 vCPUs (AMD EPYC).", "Our DFT code, r²SCAN DFPT Γ-point phonons, permittivity and Born charges with their ground state (12 atoms, 3×3×3 k-mesh, further k-points of its own for the field's response): 80 s on 16 vCPUs (AMD EPYC).", "pydefect, finite-size charge corrections, 13 runs: 2 to 3 s each on 4 vCPUs (AMD EPYC), summing to 31 s.", "Its runs, timed or not, include those on the perfect crystal, and any on an element, but not those behind its hull of competing phases."]}}